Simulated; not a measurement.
{"formula": "Cs3Bi2P3S12", "space_group": "P2_1/c", "property": "relaxed structure and formation energy", "method": {"name": "r²SCAN+rVV10", "program": "dft"}, "notes": ["A learned potential took the relaxation's first steps, and DFT finished it. No distortion of lower symmetry was looked for, except any that an order of spins or orbitals brings, so the crystal may be unstable against one.", "The values with spin–orbit coupling rest on a further run, with no atom moved. All the others leave it out. In our tests on four compounds of Pb, formation energies lay 0.12 eV per atom below measured enthalpies on average without the coupling, and 0.03 below with it.", "The hull is built from a list of measured and predicted phases of these elements, in the same method. Most of those were relaxed by a learned potential and then loosely by DFT, which in a few left the potential's cell as it was.", "Without spin–orbit coupling, which lowers free atoms of Tl, Pb, Bi and Po, the cohesive energy is too high.", "A label such as Cs1 counts that element's sites, in the structure's order.", "The formation energy is relative to bcc Cs, rhombohedral Bi, black P (measured enthalpies usually start from red P or else from white P, which lies higher) and orthorhombic S₈.", "Our list of phases has no other structure of this formula, so none was compared.", "Without spin–orbit coupling, the gap in r²SCAN+rVV10 of a compound of Pb, Bi or Po can be far wider than the real one, as it is in PbTe and Bi₂Te₃.", "With spin–orbit coupling a gap in r²SCAN+rVV10 is usually too narrow, so it needn't be nearer the real one than the gap without."], "caution": "Some of these results are doubtful; see the notes after them.", "structure": {"cell": {"a": 17.996, "b": 6.786, "c": 18.664, "beta": 97.58}, "sites": [["Cs", "4e", 0.1036, 0.2356, 0.4909], ["Cs", "4e", 0.2349, 0.7155, 0.6325], ["Cs", "4e", 0.376, 0.2505, 0.3103], ["Bi", "4e", 0.07, 0.7006, 0.292], ["Bi", "4e", 0.4018, 0.6861, 0.5083], ["P", "4e", 0.1209, 0.2087, 0.6977], ["P", "4e", 0.2211, 0.7439, 0.9212], ["P", "4e", 0.4625, 0.2561, 0.1075], ["S", "4e", 0.0565, 0.5238, 0.1523], ["S", "4e", 0.0646, 0.0343, 0.1657], ["S", "4e", 0.1101, 0.7384, 0.4398], ["S", "4e", 0.1168, 0.1734, 0.8078], ["S", "4e", 0.2229, 0.2133, 0.6685], ["S", "4e", 0.2181, 0.687, 0.8128], ["S", "4e", 0.2709, 0.0073, 0.9522], ["S", "4e", 0.2779, 0.5285, 0.9791], ["S", "4e", 0.4194, 0.0112, 0.1496], ["S", "4e", 0.4239, -0.0115, 0.6413], ["S", "4e", 0.4217, 0.7487, 0.3684], ["S", "4e", 0.441, 0.2276, 0.9948]], "relaxed_in": "r²SCAN+rVV10", "before_relaxation": {"source": "a calculated one from the Materials Project", "space_group": "P2_1/c", "cell": {"a": 18.545, "b": 6.974, "c": 19.282, "beta": 98.46}, "sites": [["Cs", "4e", 0.108, 0.2326, 0.4883], ["Cs", "4e", 0.2362, 0.7233, 0.6318], ["Cs", "4e", 0.3765, 0.2479, 0.3084], ["Bi", "4e", 0.0716, 0.6904, 0.291], ["Bi", "4e", 0.4022, 0.6787, 0.5059], ["P", "4e", 0.1174, 0.2093, 0.6967], ["P", "4e", 0.2229, 0.7472, 0.9182], ["P", "4e", 0.4618, 0.2495, 0.1042], ["S", "4e", 0.0574, 0.5235, 0.1532], ["S", "4e", 0.0613, 0.0407, 0.1662], ["S", "4e", 0.1148, 0.734, 0.4355], ["S", "4e", 0.1158, 0.1743, 0.8046], ["S", "4e", 0.2166, 0.2205, 0.6678], ["S", "4e", 0.2169, 0.6945, 0.8122], ["S", "4e", 0.2733, 0.0033, 0.95], ["S", "4e", 0.2788, 0.5369, 0.9753], ["S", "4e", 0.4195, 0.0098, 0.1449], ["S", "4e", 0.4239, 0.0006, 0.6355], ["S", "4e", 0.4248, 0.7462, 0.3708], ["S", "4e", 0.4411, 0.2145, 0.9941]]}}, "values": {"formation_energy_eV_per_atom": -0.783, "energy_above_hull_meV_per_atom": 0, "cohesive_energy_eV_per_atom": 3.53, "band_gap_eV": 2.2, "gap_is_direct": false, "least_direct_gap_eV": 2.35, "density_g_per_cm3": 3.81, "volume_Å3_per_atom": 28.24, "magnetic_order": "none", "formation_energy_with_spin_orbit_eV_per_atom": -0.749, "band_gap_with_spin_orbit_eV": 1.78, "least_direct_gap_with_spin_orbit_eV": 1.87, "dimensions_of_bonding": 3, "is_polar": false, "nearest_neighbours_Å": {"P–S": 1.98, "Bi–S": 2.68, "Cs–S": 3.42}, "neighbours": {"Cs1": "10 S at 3.51 to 4.22 Å [1 more S at 4.41 Å]", "Cs2": "10 S at 3.42 to 3.98 Å", "Cs3": "11 S at 3.49 to 4.25 Å [2 more S at 4.69 to 4.76 Å]", "Bi1": "7 S (5 at 2.68 to 2.87 and 2 at 3.26 to 3.42 Å) [1 more S at 3.72 Å]", "Bi2": "7 S at 2.71 to 3.21 Å", "P1, P2 and P3": "4 S at 1.98 to 2.10 Å", "S1": "1 P at 2.07 Å, 2 Bi at 2.85 and 3.42 Å and 3 Cs (1 at 3.68, 1 at 3.73 and 1 at 3.93 Å)", "S2": "1 P at 2.07 Å, 2 Bi at 2.87 and 3.26 Å and 2 Cs at 3.63 and 3.77 Å", "S3": "1 P at 2.07 Å, 1 Bi at 2.77 Å (P–S–Bi 88°) and 4 Cs (2 at 3.51 to 3.55 and 2 at 3.98 to 4.22 Å)", "S4": "1 P at 2.08 Å, 1 Bi at 2.68 Å (P–S–Bi 93°) and 1 Cs at 3.51 Å", "S5": "1 P at 1.98 Å and 4 Cs at 3.46 to 3.71 Å", "S6": "1 P at 2.05 Å, 1 Bi at 2.75 Å (P–S–Bi 89°) and 2 Cs at 3.42 and 4.11 Å", "S7 and S9": "1 P at 2.04 to 2.05 Å, 1 Bi at 2.78 to 2.94 Å (P–S–Bi 91 to 92°) and 3 Cs at 3.59 to 4.06 Å", "S8": "1 P at 2.01 Å, 1 Bi at 2.95 Å (P–S–Bi 87°) and 3 Cs (1 at 3.52, 1 at 3.64 and 1 at 4.25 Å)", "S10": "1 P at 2.00 Å, 1 Bi at 3.21 Å (P–S–Bi 109°) and 3 Cs (1 at 3.81, 1 at 3.86 and 1 at 3.94 Å)", "S11": "1 P at 2.07 Å, 1 Bi at 2.71 Å (P–S–Bi 93°) and 2 Cs at 3.61 and 3.64 Å", "S12": "1 P at 2.10 Å, 2 Bi at 2.85 and 2.91 Å and 1 Cs at 3.49 Å"}, "shortest_distances_of_other_pairs_Å": {"Bi–P": 3.41, "Cs–P": 3.83}, "lowest_mixture_of_other_formulas": [{"formula": "CsBiP2S7", "space_group": "P2_1/c", "share_of_atoms": 0.589, "formation_energy_eV_per_atom": -0.615, "structure_is_by_analogy": true}, {"formula": "Cs9BiP4S16", "space_group": "P2_12_12", "share_of_atoms": 0.321, "formation_energy_eV_per_atom": -1.103, "structure_is_by_analogy": true}, {"formula": "Bi2S3", "space_group": "Pnma", "share_of_atoms": 0.089, "formation_energy_eV_per_atom": -0.454, "structure_is_from": "the Materials Project"}], "energy_above_that_mixture_meV_per_atom": -25}, "notes_on_the_results": {"notes": ["Through its 7 S, Bi1 shares edges with 2 Bi and 3 P, and a corner with 1 P. Through its 7 S, Bi2 shares edges with 1 Bi and 3 P, and a corner with 1 P. Through their 4 S, P1 and P3 each share edges with 2 Bi, and a corner with 1 Bi. Through its 4 S, P2 shares edges with 2 Bi. That count leaves out Cs.", "The relaxed crystal is itself among the listed phases, one from the Materials Project, and the Materials Project or the COD lists a sample in its space group.", "No moments survive from a start with parallel spins.", "The band gap is indirect, from Γ to the zone-boundary point k = (0, 0.5, 0). The least direct gap lies at Γ. Here k is in the reciprocal axes of the conventional cell.", "Its band edges weren't searched for again with spin–orbit coupling, so its gap with that may be too wide."], "on_the_method": {"known_error": "On compounds with a large volume per atom in our tests, it missed measured formation enthalpies by 0.06 eV per atom and volumes by 1.7% on average. Its competing phases and elements may have used any of our builds. Put on one zero, their energies agreed within 0.13 meV per atom in nine of ten, but about one magnetic run in fifty ended in another state."}}, "run_times": {"relaxation_and_ground_state": ["The learned potential PET-MAD, first guess at the structure, which DFT may not use (80 atoms): 23 s on 4 vCPUs (AMD EPYC).", "r²SCAN+rVV10 single point, 3 runs (80 atoms): from 20 s (4 k-points, spin-polarised) to 49 s (20 k-points) on 16 vCPUs, summing to 89 s.", "r²SCAN+rVV10 relaxation (80 atoms, 4 k-points, 9 steps): 77 s on 16 vCPUs (Intel Xeon).", "r²SCAN+rVV10 single point with band energies, 6 runs (80 atoms, 4 k-points): from 46 s (bands at 10 k-points) to 2.0 min (bands at 39 k-points) on 16 vCPUs (Intel Xeon), summing to 6.8 min.", "r²SCAN+rVV10+SOC single point with band energies (80 atoms, 4 k-points, bands at 11 k-points): 3.1 min on 16 vCPUs (Intel Xeon).", "Together these used 3.4 vCPU-hours."]}}